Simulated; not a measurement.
{"formula": "C11H14N4O7", "space_group": "P-1", "property": "effective masses", "method": {"name": "r²SCAN+rVV10 without spin–orbit coupling or phonons, as the bare bands' conductivity masses, averaged over each edge's carriers at 300 K", "program": "The DFT code and BoltzTraP2 26.3.1"}, "notes": ["A carrier's mass is the harmonic mean over directions.", "The distance to the next band is the least at one k-point, among the states within 0.1 eV of the edge.", "A density-of-states mass gives the effective density of states at 300 K, and can lie under the conductivity mass where a band isn't parabolic.", "Values are capped at 50 mₑ. A heavier mass is only rough, and the interpolation's noise can make it far too light.", "Coordinates of k are in the reciprocal axes of the conventional cell.", "The remaining notes are on the crystal's structure and ground state.", "In a crystal of molecules, the gap in r²SCAN+rVV10 was typically 35 to 45% narrower than by G₀W₀ in our tests."], "values": {"electron_mass_mₑ": 17, "electron_masses_by_direction_mₑ": {"at 9° from a": 7.2, "at 19° from the normal to the ac plane": 26, "normal to the ab plane": "over 50"}, "electron_density_of_states_mass_mₑ": 11, "effective_density_of_conduction_states_at_300_K_per_cm3": 8.5e+20, "conduction_bottom_at": "zone-boundary point k = (0.5, 0, −0.5)", "distance_to_the_next_conduction_band_eV": 0.12, "hole_mass_mₑ": 8.0, "hole_masses_by_direction_mₑ": {"along a": 2.8, "at 14° from the normal to the ac plane": "over 50", "at 3° from the normal to the ab plane": "over 50"}, "hole_density_of_states_mass_mₑ": 8.1, "effective_density_of_valence_states_at_300_K_per_cm3": 5.8e+20, "valence_top_at": "zone-boundary point k = (0, 0.5, 0)", "distance_to_the_next_valence_band_eV": 0.3}, "structure": {"cell": {"a": 6.55, "b": 9.177, "c": 11.677, "alpha": 104.35, "beta": 94.38, "gamma": 110.31}, "sites": [["C", "2i", 0.053, 0.2684, 0.0973], ["C", "2i", 0.1289, 0.8649, 0.9997], ["C", "2i", 0.211, 0.6004, 0.8384], ["C", "2i", 0.2129, 0.9057, 0.5183], ["C", "2i", 0.2415, 0.9743, 0.4253], ["C", "2i", 0.2364, 0.9992, 0.643], ["C", "2i", 0.2914, 0.7984, 0.0455], ["C", "2i", 0.3089, 0.1415, 0.4494], ["C", "2i", 0.3183, 0.1736, 0.6577], ["C", "2i", 0.3544, 0.2433, 0.5665], ["C", "2i", 0.3881, 0.7262, 0.9416], ["H", "2i", 0.0763, 0.4256, 0.2656], ["H", "2i", 0.0538, 0.9141, 0.072], ["H", "2i", 0.1418, 0.3695, 0.0638], ["H", "2i", 0.1176, 0.7567, 0.7614], ["H", "2i", 0.1719, 0.2261, 0.134], ["H", "2i", 0.1189, 0.4923, 0.8636], ["H", "2i", 0.2145, 0.9636, 0.9625], ["H", "2i", 0.2049, 0.7049, 0.0873], ["H", "2i", 0.212, 0.8981, 0.3339], ["H", "2i", 0.2812, 0.5642, 0.7596], ["H", "2i", 0.4244, 0.8941, 0.115], ["H", "2i", 0.4145, 0.3741, 0.5843], ["H", "2i", 0.4905, 0.8234, 0.9082], ["H", "2i", 0.4942, 0.6679, 0.9701], ["O", "2i", 0.0916, 0.6539, 0.3792], ["O", "2i", 0.1865, 0.671, 0.5654], ["O", "2i", 0.1932, 0.9419, 0.7278], ["O", "2i", 0.2228, 0.249, 0.8418], ["O", "2i", 0.336, 0.123, 0.2531], ["O", "2i", 0.3514, 0.3527, 0.3699], ["O", "2i", 0.4715, 0.5917, 0.1936], ["N", "2i", 0.0452, 0.6652, 0.8003], ["N", "2i", 0.1577, 0.7322, 0.4865], ["N", "2i", 0.3341, 0.2101, 0.3513], ["N", "2i", 0.3599, 0.2839, 0.7773]], "relaxed_in": "r²SCAN+rVV10", "starting_structure": "a measured one from the Crystallography Open Database"}, "ground_state": {"method": "r²SCAN+rVV10", "program": "dft", "energy_above_hull_meV_per_atom": 456, "magnetic_order": "none"}, "notes_on_the_results": {"notes": ["Electrons, whose edge lies at the zone-boundary point k = (0.5, 0, −0.5): 7.16 mₑ at 9° from a, 25.6 at 19° from the normal to the ac plane and 1200 normal to the ab plane, with a harmonic mean of 16.7. Their density-of-states mass, with all bands and valleys, is 10.5 mₑ. At the edge's own wavevector, the next band lies 0.28 eV higher. Among the states within 0.1 eV of the edge, that vertical distance falls to about 0.12 eV.", "Holes, whose edge lies at the zone-boundary point k = (0, 0.5, 0): 2.76 mₑ along a, 110 at 14° from the normal to the ac plane and 760 at 3° from the normal to the ab plane, with a harmonic mean of 8.04. Their density-of-states mass, with all bands and valleys, is 8.11 mₑ. At the edge's own wavevector, the next band lies 0.42 eV lower. Among the states within 0.1 eV of the edge, that vertical distance falls to about 0.30 eV.", "The remaining notes are on the crystal's structure and ground state.", "Its volume ends 8% smaller than in the measured structure from which it began. The calculation leaves out thermal and zero-point expansion."], "on_the_method": {"known_error": "We have no test on crystals of molecules or on bands as narrow as its electrons' and holes', whose masses depend strongly on the functional, and whose real carriers often hop as small polarons."}}, "run_times": {"this_property": ["r²SCAN+rVV10 single point with band energies, 4 runs (72 atoms, 18 k-points): from 26 s (bands at 58 k-points) to 1.7 min (bands at 320 k-points) on 16 vCPUs (Intel Xeon), summing to 5.0 min.", "BoltzTraP2, band interpolation and Boltzmann transport (72 atoms, 7 bands, 212 irreducible k-points): 2 s on 4 vCPUs (AMD EPYC).", "Together these used 81 vCPU-minutes."]}}